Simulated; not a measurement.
{"formula": "Cs3Hg2PaSe6", "space_group": "C2/m", "property": "relaxed structure and formation energy", "method": {"name": "r²SCAN+rVV10", "program": "dft", "known_error": "On compounds of Pa to Cm in our tests, with or without rVV10, it missed over 50 measured formation enthalpies by 0.07 to 0.08 eV per atom and 147 volumes by 2.2% on average. Its competing phases and elements may have used any of our builds. Put on one zero, their energies agreed within 0.13 meV per atom in nine of ten, but about one magnetic run in fifty ended in another state."}, "notes": ["The values with spin–orbit coupling rest on a further run, with no atom moved. All the others leave it out. With Pa to Cm we haven't tested the coupling's effect on the formation energy against measurement, and it can differ much between functionals and between programs.", "The hull is built from a list of measured and predicted phases of these elements, in the same method. Most of those were relaxed by a learned potential and then loosely by DFT, which in a few left the potential's cell as it was.", "In our tests the cohesive energies of Th to Cm missed by up to 1 eV per atom.", "A label such as Cs1 counts that element's sites, in the structure's order.", "Our list of phases has no other structure of this formula, so none was compared.", "Few compounds of Pa have been made, so a missing competing phase is likelier than usual.", "Protactinium has no stable isotope, so this crystal is radioactive.", "The gap in r²SCAN+rVV10 is typically 20 to 30% too narrow, by our tests.", "With spin–orbit coupling a gap in r²SCAN+rVV10 is usually too narrow, so it needn't be nearer the real one than the gap without."], "structure": {"cell": {"a": 6.99, "b": 14.309, "c": 8.362, "beta": 104.03}, "sites": [["Cs", "2a", 0, 0, 0], ["Cs", "4g", 0, 0.3115, 0], ["Hg", "4h", 0, 0.1488, 0.5], ["Pa", "2d", 0, 0.5, 0.5], ["Se", "4i", 0.3234, 0, 0.7467], ["Se", "8j", 0.2474, 0.1467, 0.3286]], "relaxed_in": "r²SCAN+rVV10", "before_relaxation": {"source": "a calculated one from the Alexandria database", "space_group": "C2/m", "cell": {"a": 7.218, "b": 15.377, "c": 8.297, "beta": 103.79}, "sites": [["Cs", "2a", 0, 0, 0], ["Cs", "4g", 0, 0.3153, 0], ["Hg", "4h", 0, 0.1333, 0.5], ["Pa", "2d", 0, 0.5, 0.5], ["Se", "4i", 0.3354, 0, 0.7548], ["Se", "8j", 0.2478, 0.1374, 0.3313]]}}, "values": {"formation_energy_eV_per_atom": -1.129, "energy_above_hull_meV_per_atom": 55, "cohesive_energy_eV_per_atom": 3.37, "band_gap_eV": 1.8, "gap_is_direct": false, "least_direct_gap_eV": 1.82, "density_g_per_cm3": 6.16, "volume_Å3_per_atom": 33.81, "magnetic_order": "none", "formation_energy_with_spin_orbit_eV_per_atom": -1.137, "band_gap_with_spin_orbit_eV": 1.63, "least_direct_gap_with_spin_orbit_eV": 1.63, "dimensions_of_bonding": 3, "is_polar": false, "nearest_neighbours_Å": {"Hg–Se": 2.5, "Pa–Se": 2.65, "Cs–Se": 3.45}, "neighbours": {"Cs1": "6 Se (2 at 3.45 and 4 at 3.56 Å) [CsSe₆ octahedron, angles 72 to 108°]", "Cs2": "6 Se (2 at 3.47, 2 at 3.66 and 2 at 3.71 Å)", "Hg": "4 Se (2 at 2.50 and 2 at 3.41 Å, the nearest two 179° apart) [HgSe₄, with angles of 84, 95, 103 and 179°; 2 more Se at 3.54 Å]", "Pa": "6 Se (2 at 2.65 and 4 at 2.89 Å) [PaSe₆ octahedron, angles 87 to 93°]", "Se1": "1 Pa at 2.65 Å, 2 Hg at 3.41 Å and 3 Cs (1 at 3.45 and 2 at 3.47 Å)", "Se2": "1 Hg at 2.50 Å, 1 Pa at 2.89 Å and 3 Cs (1 at 3.56, 1 at 3.66 and 1 at 3.71 Å)"}, "shortest_distances_of_other_pairs_Å": {"Cs–Cs": 3.91}, "lowest_mixture_of_other_formulas": [{"formula": "CsPaSe3", "space_group": "Pm-3m", "share_of_atoms": 0.417, "formation_energy_eV_per_atom": -1.641, "structure_is_from": "OQMD"}, {"formula": "Cs2Hg3Se4", "space_group": "Ibam", "share_of_atoms": 0.375, "formation_energy_eV_per_atom": -0.754, "structure_is_from": "the Materials Project"}, {"formula": "Cs2HgSe2", "space_group": "Pbam", "share_of_atoms": 0.208, "formation_energy_eV_per_atom": -1.046}], "energy_above_that_mixture_meV_per_atom": 55}, "notes_on_the_results": {"notes": ["DFT reaches this structure both by itself and after a learned potential has taken the relaxation's first steps. No distortion of lower symmetry was looked for, except any that an order of spins or orbitals brings, so the crystal may be unstable against one.", "Through its 4 Se, Hg shares edges with 1 Hg and 2 Pa. Through its 6 Se, Pa shares edges with 4 Hg. That count leaves out Cs.", "The formation energy is relative to bcc Cs, solid Hg, tetragonal Pa and trigonal Se.", "No moments survive from a start with parallel spins.", "The band gap is indirect, from the zone-boundary point k = (0, 1, 0.5) to the zone-boundary point k = (0.5, 0.5, −0.5). The least direct gap lies at the zone-boundary point k = (0, 1, 0.5). Here k is in the reciprocal axes of the conventional cell."]}, "run_times": {"relaxation_and_ground_state": ["The learned potential PET-MAD, first guess at the structure, which DFT may not use (12 atoms): 14 s on 4 vCPUs (Intel Xeon).", "r²SCAN+rVV10 single point, 3 runs (12 atoms): from 16 s (18 k-points) to 31 s (30 k-points, spin-polarised) on 4 vCPUs (Intel Xeon), summing to 77 s.", "r²SCAN+rVV10 single point (12 atoms, 108 k-points): 15 s on 16 vCPUs (Intel Xeon).", "r²SCAN+rVV10 relaxation, 3 runs (12 atoms): from 10 s (18 k-points, 2 steps) to 25 s (30 k-points, 8 steps) on 16 vCPUs (Intel Xeon), summing to 51 s.", "r²SCAN+rVV10 single point with band energies, 2 runs (12 atoms, 24 k-points): 13 s (bands at 43 k-points) and 21 s (bands at 68 k-points) on 16 vCPUs (Intel Xeon).", "r²SCAN+rVV10+SOC single point with band energies, 2 runs (12 atoms, 18 k-points): 14 s (bands at 11 k-points) and 21 s (with a search for the band edges over many further k-points) on 16 vCPUs (Intel Xeon).", "Together these used 42 vCPU-minutes."]}}